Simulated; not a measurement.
{"material": "amorphous Hf₇₀Al₃₀ oxide", "family": "amorphous high-κ oxides", "design": {"base": "Hf", "second": "Al", "second_percent": 30, "third": null, "third_percent": 0, "fourth": null, "fourth_percent": 0, "nitrogen": 0}, "nominal_atomic_percent": {"Al": 10.53, "Hf": 24.56, "O": 64.91}, "method": "One cell of this glass, which learned potentials quenched from the melt and DFT then relaxed. One cell's values scatter about the glass's. Springs kept the hot anions from pairing. So fast a quench leaves more disorder than a real glass has, and the composition may really crystallise or unmix. VASP then calculated the cells in r²SCAN+rVV10 at one k-point, without spin. A cell counts as relaxed if no force is over 0.15 eV/Å. A learned potential proposes how the ions follow a strain or a field, and directions in which it slides are pinned. That can leave one cell's modulus a fifth too high. The moduli are Voigt's averages, an upper bound. Neighbours are counted within 1.32 times the cation's usual distance to its three nearest anions, and their means are over the cations. The mean bond length averages each kind of bond's median. The formation energy is from the elements' crystals and molecules, whose runs had their own cutoff and k-meshes, with no correction. The electrons' responses are plain r²SCAN's. The spectrum is of independent electrons on a finer mesh, with the empty bands raised by HSE06's shift. Tauc's line is fitted where α is 30,000 to 200,000 per cm, and no gap is given where it ends well below the cells' lowest transitions. The index is at 633 nm, from ε∞ in a finite field, with that spectrum's dispersion.", "check_against_measurements": {"summary": "Against measurements on dense films and bulk glasses of oxides and oxynitrides, this method's mean error, and its root-mean-square error in a change, were: density 1% low and 5% (45 cases); Young's modulus 18% low and 21% (29 cases); index 1% high and 3% (34 cases); dielectric constant κ 3% low and 37% (76 cases); Tauc gap 13% low and 23% (31 cases, and 1 with no value). Over amorphous materials of all sorts, they were 1% high and 2% for 50 bond lengths, and 1% high and 13% for 53 coordination numbers. No formation energy or thermal conductivity was compared.", "properties": {"density": {"bar": "met", "least_change_taken_as_resolved": "12%"}, "Young's modulus": {"bar": "missed, with an error in a change of 21% (23% among films), against a bar of 11% and 64% for predicting no change", "least_change_taken_as_resolved": "26%"}, "refractive index": {"bar": "missed, with an error in a change of 4.1% among films, against a bar of 3.5% and 19% for predicting no change", "least_change_taken_as_resolved": "7%"}, "dielectric constant κ": {"bar": "missed, with an error in a change of 37% (45% among films), against a bar of 15% and 90% for predicting no change", "least_change_taken_as_resolved": "57%"}, "Tauc gap": {"bar": "missed, with an error in a change of 23%, against a bar of 9% and 39% for predicting no change", "least_change_taken_as_resolved": "26%"}, "mean bond length": {"bar": "missed, with an error in a change of 2.7% among films, against a bar of 2% and 22% for predicting no change", "least_change_taken_as_resolved": "4%"}, "mean coordination number": {"bar": "missed, with an error in a change of 13% (15% among films), against a bar of 10% and 69% for predicting no change", "least_change_taken_as_resolved": "17%"}}}, "atoms_in_the_cell": {"Al": 10, "Hf": 24, "O": 63}, "density_g_per_cm3": 8.266, "youngs_modulus_gpa": 171.21, "mean_coordination": 5.971, "mean_bond_length_angstrom": 2.042, "formation_energy_ev_per_atom": -3.631, "static_dielectric_constant": 17.193, "refractive_index": 2.013, "tauc_gap_ev": 5.831, "bulk_modulus_gpa": 153.12, "shear_modulus_gpa": 65.166, "electronic_dielectric_constant": 3.951, "hse06_gap_between_levels_at_gamma_ev": 5.648, "failures": [], "structure_from_the_learned_potential": {"cubic_cell_side_angstrom": 10.39, "positions_angstrom": {"Al": [[4.307, 10.027, 3.223], [4.749, 2.23, 1.794], [0.158, 4.412, 1.929], [2.318, 5.932, 0.889], [3.193, 4.259, 3.109], [9.502, 3.127, 7.545], [3.078, 7.226, 3.678], [4.552, 7.92, 0.913], [0.423, 3.336, 4.835], [3.206, 1.999, 4.489]], "Hf": [[5.438, 5.009, 0.355], [9.782, 0.862, 9.944], [8.971, 5.581, 9.926], [4.184, 0.379, 9.546], [8.837, 0.466, 4.347], [8.997, 5.669, 5.19], [6.845, 2.772, 5.56], [1.758, 1.262, 7.349], [6.482, 9.058, 5.445], [9.274, 8.441, 7.802], [7.43, 7.44, 2.61], [7.22, 10.235, 1.161], [6.99, 0.576, 8.112], [4.324, 3.525, 7.425], [7.739, 3.787, 2.476], [2.5, 3.122, 10.158], [0.744, 8.592, 5.063], [6.391, 6.827, 8.187], [5.594, 5.803, 5.322], [3.552, 8.95, 6.75], [1.185, 5.766, 7.651], [0.099, 8.033, 1.94], [1.675, 8.608, 9.453], [1.035, 0.967, 2.369]], "O": [[4.353, 4.02, 9.428], [9.058, 3.92, 0.944], [5.297, 5.364, 7.311], [4.381, 2.734, 3.448], [9.116, 7.144, 3.775], [0.033, 9.691, 3.373], [1.757, 5.127, 2.342], [0.169, 9.837, 8.526], [0.298, 2.357, 6.435], [3.607, 9.06, 10.358], [8.634, 8.617, 1.444], [3.317, 2.008, 8.596], [3.925, 5.683, 3.991], [7.175, 4.813, 4.281], [8.177, 7.255, 9.052], [2.52, 4.395, 7.362], [0.891, 2.06, 9.136], [5.21, 7.71, 6.516], [0.767, 10.012, 0.767], [1.742, 5.011, 9.918], [7.314, 0.713, 5.867], [7.012, 5.683, 1.737], [3.288, 1.908, 6.198], [2.522, 7.496, 7.942], [2.743, 7.804, 5.313], [2.647, 10.04, 8.327], [9.706, 4.247, 3.545], [7.477, 9.584, 3.598], [3.857, 8.445, 2.646], [8.892, 1.022, 1.4], [1.333, 7.479, 3.426], [10.324, 7.242, 6.435], [5.143, 3.788, 5.514], [5.444, 0.566, 2.213], [8.679, 1.86, 8.457], [5.094, 10.115, 7.764], [7.547, 6.481, 6.322], [6.156, 7.459, 4.161], [7.659, 2.168, 3.764], [8.205, 10.004, 9.597], [1.029, 2.741, 1.402], [4.729, 9.887, 4.965], [5.294, 7.008, 9.796], [7.325, 8.967, 7.367], [8.433, 3.714, 6.25], [3.437, 1.474, 0.733], [0.388, 4.909, 5.811], [6.094, 0.77, 10.016], [9.942, 6.152, 1.286], [6.156, 8.498, 1.368], [0.003, 1.746, 3.919], [2.065, 3.301, 4.171], [9.912, 4.637, 8.398], [0.195, 7.192, 9.023], [1.8, 10.032, 6.007], [9.439, 9.58, 5.84], [3.733, 3.852, 1.405], [1.706, 7.563, 0.787], [7.059, 5.073, 9.427], [2.765, 0.613, 3.402], [6.201, 3.199, 1.338], [3.993, 6.282, 1.278], [6.09, 2.336, 7.462]]}}, "structure_relaxed_by_dft": {"cubic_cell_side_angstrom": 10.377, "positions_angstrom": {"Al": [[4.299, 10.009, 3.216], [4.75, 2.224, 1.793], [0.158, 4.408, 1.919], [2.312, 5.932, 0.888], [3.192, 4.247, 3.108], [9.477, 3.139, 7.527], [3.071, 7.213, 3.667], [4.551, 7.905, 0.907], [0.427, 3.331, 4.831], [3.208, 1.983, 4.488]], "Hf": [[5.435, 4.996, 0.359], [9.771, 0.885, 9.934], [8.952, 5.587, 9.919], [4.186, 0.385, 9.535], [8.829, 0.467, 4.339], [8.981, 5.654, 5.188], [6.816, 2.767, 5.537], [1.736, 1.25, 7.349], [6.48, 9.05, 5.439], [9.265, 8.457, 7.809], [7.426, 7.431, 2.61], [7.221, 10.21, 1.165], [6.981, 0.577, 8.097], [4.314, 3.514, 7.414], [7.737, 3.773, 2.464], [2.499, 3.129, 10.136], [0.734, 8.56, 5.056], [6.379, 6.82, 8.172], [5.583, 5.798, 5.321], [3.545, 8.945, 6.741], [1.185, 5.764, 7.656], [0.103, 8.034, 1.935], [1.676, 8.614, 9.448], [1.027, 0.967, 2.36]], "O": [[4.342, 4.018, 9.413], [9.054, 3.906, 0.924], [5.273, 5.359, 7.306], [4.386, 2.719, 3.451], [9.102, 7.14, 3.783], [0.037, 9.68, 3.369], [1.76, 5.108, 2.331], [0.192, 9.865, 8.5], [0.281, 2.354, 6.425], [3.611, 9.044, 10.34], [8.626, 8.601, 1.436], [3.312, 2.002, 8.587], [3.917, 5.676, 3.985], [7.152, 4.789, 4.269], [8.163, 7.252, 9.041], [2.495, 4.363, 7.371], [0.892, 2.076, 9.127], [5.201, 7.706, 6.51], [0.77, 10.0, 0.754], [1.733, 5.023, 9.897], [7.309, 0.712, 5.859], [7.021, 5.669, 1.725], [3.276, 1.875, 6.195], [2.51, 7.491, 7.932], [2.74, 7.801, 5.295], [2.657, 10.034, 8.322], [9.692, 4.234, 3.54], [7.47, 9.569, 3.579], [3.856, 8.428, 2.638], [8.901, 1.011, 1.429], [1.326, 7.45, 3.42], [10.306, 7.228, 6.444], [5.114, 3.789, 5.506], [5.439, 0.56, 2.208], [8.668, 1.867, 8.442], [5.092, 10.107, 7.743], [7.517, 6.466, 6.308], [6.15, 7.45, 4.16], [7.649, 2.155, 3.752], [8.22, 9.992, 9.578], [1.022, 2.741, 1.399], [4.728, 9.88, 4.951], [5.291, 7.001, 9.79], [7.316, 8.955, 7.36], [8.407, 3.712, 6.232], [3.436, 1.476, 0.734], [0.386, 4.9, 5.806], [6.098, 0.764, 10.001], [9.931, 6.141, 1.3], [6.153, 8.481, 1.366], [0.009, 1.748, 3.918], [2.071, 3.291, 4.173], [9.887, 4.644, 8.384], [0.186, 7.209, 9.027], [1.777, 10.006, 6.013], [9.417, 9.556, 5.836], [3.744, 3.84, 1.409], [1.709, 7.558, 0.79], [7.049, 5.066, 9.405], [2.759, 0.605, 3.395], [6.205, 3.179, 1.323], [3.989, 6.268, 1.275], [6.076, 2.328, 7.439]]}}, "run_times": ["melt and quench on the learned potential PET-MAD-S 1.6 (with VASP's single points, to correct its pressure), 6 runs (97 to 102 atoms): 4,516 to 12,273 s each on 4 vCPUs (AMD EPYC).", "r²SCAN+rVV10 relaxation in VASP, 6 runs (97 to 102 atoms): 303 to 548 s each on 16 vCPUs (AMD EPYC).", "r²SCAN response to a field in VASP, 4 runs (97 atoms): 1,054 to 1,281 s each on 16 vCPUs (AMD EPYC).", "r²SCAN+rVV10 force constants in VASP, 4 runs (97 atoms): 450 to 812 s each on 16 vCPUs (AMD EPYC, Intel Xeon).", "r²SCAN+rVV10 elastic constants in VASP, 5 runs (97 to 100 atoms): 840 to 1,615 s each on 16 vCPUs (AMD EPYC, Intel Xeon).", "HSE06 levels in VASP, 4 runs (97 atoms): 152 to 215 s each on 16 vCPUs (AMD EPYC, Intel Xeon).", "r²SCAN optical spectrum in VASP, 4 runs (97 atoms): 481 to 1,071 s each on 16 vCPUs (AMD EPYC, Intel Xeon).", "r²SCAN+rVV10 elastic constants in VASP, with no result: 1,094 s on 16 vCPUs (AMD EPYC)."]}